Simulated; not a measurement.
{"formula": "HfAuSi", "space_group": "Cmcm", "property": "electric field gradients and quadrupole couplings", "method": {"name": "r²SCAN", "program": "dft", "known_error": "These runs use's own PAW data, which differ from the ground state's."}, "notes": ["The gradients are for atoms at rest. Vzz is the tensor's principal value of largest size. A coupling is the size of eQVzz/h, for the isotope's tabulated quadrupole moment Q (Stone, IAEA, INDC(NDS)-0833, 2021).", "Spin–orbit coupling is left out, which can move the gradients at and beside Hf and Au. In our tests it moved some heavy elements' by next to nothing, and Bi's in Bi₂Se₃ by over half."], "caution": "Some of these results are doubtful; see the notes after them.", "values": {"sites": {"Hf": {"Vzz_1e21_V_per_m2": 5.37, "asymmetry": 0.72, "isotope": "177Hf", "quadrupole_coupling_size_MHz": 438, "highest_NQR_line_MHz": 88.6}, "Au": {"Vzz_1e21_V_per_m2": -5.82, "asymmetry": 0.89, "Vzz_axis": "along b (towards a neighbouring Si)", "isotope": "197Au", "quadrupole_coupling_size_MHz": 77.0, "highest_NQR_line_MHz": 43.3}, "Si": {"Vzz_1e21_V_per_m2": -2.15, "asymmetry": 0.25}}}, "structure": {"cell": {"a": 3.613, "b": 15.045, "c": 3.775}, "sites": [["Hf", "4c", 0, 0.0949, 0.25], ["Au", "4c", 0, 0.2894, 0.25], ["Si", "4c", 0, 0.454, 0.25]], "relaxed_in": "r²SCAN", "starting_structure": "a calculated one from the Alexandria database"}, "ground_state": {"method": "r²SCAN", "program": "dft", "energy_above_hull_meV_per_atom": 72, "magnetic_order": "none"}, "notes_on_the_results": {"notes": ["By Löwdin's projections in the DFT code, Au's d orbitals hold 9.60 electrons, and dxy + dx²−y² − (dxz + dyz)/2 − dz² is +0.07, with z along the axis of Vzz. These counts move charge from anions to cations, so they compare only between sites with like neighbours, and to about 0.03 electron. A positive imbalance makes Vzz more positive, but uneven p orbitals, which aren't counted, often outweigh it.", "The gradient at Au is less sure than the known error says. Those of linear gold(I) were 11 to 38% too small, and those of square-planar gold(III) up to 1.9 mm/s off, most of all where the measured one is near zero.", "At Hf and Si, a coarser mesh of k-points may change the gradient by up to a quarter, or by 0.04 × 10²¹ V/m² where it is small.", "Where the asymmetry is near 1, Vzz's sign and axis say little.", "The remaining notes are on the crystal's structure and ground state.", "Another structure of this formula, one built by analogy with a form of HfCuSi, in space group Pnma, lies 39 meV per atom below the crystal."]}, "run_times": {"this_property": ["r²SCAN single point with electric field gradients (6 atoms, 3,960 k-points): 83 s on 4 vCPUs (Intel Xeon).", "r²SCAN single point with electric field gradients on a coarser k-mesh as a check (6 atoms, 1,944 k-points): 68 s on 4 vCPUs (Intel Xeon).", "r²SCAN single point (6 atoms, 1,080 k-points): 41 s on 4 vCPUs (Intel Xeon).", "Together these used 13 vCPU-minutes."]}}